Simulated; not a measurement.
{"step": "cyclo[C(CH2O)CHCHCHCH]* → cyclo[C(CHO)CHCHCHCH]* + H*", "face": "Rh(100)", "about": "Part of a network of reactions for the thermal atomic layer deposition of Rh on itself. The slab was cut from the crystal at rev-vdW-DF2's lattice (a = 3.811 Å), and is 7.6 Å thick, with its lowest 60% of atoms held. In rev-vdW-DF2 its surface energy is 14% above that of the lowest face that was tried, (111). In rev-vdW-DF2's tests of this slab with Cl, CO and an adatom, a finer k-mesh than the energies' moved an energy of adsorption by up to 0.01 eV (0.6%), a wider cell (where the site was the same) by 0.007 eV (0.4%), and more held layers by 0.02 eV (1.1%), where the percentages are of those energies' mean size.", "method": "Plane-wave PAW DFT in our DFT code. rev-vdW-DF2 made the structures and vibrations, from starts that learned potentials proposed, and r²SCAN+rVV10, optB88-vdW and RPBE are single points on those structures. optB88-vdW is close kin to rev-vdW-DF2, so their agreement shows little, and RPBE has no dispersion, so it binds large fragments too weakly. A star marks what is adsorbed. Each fragment is alone in its cell on a clean face, where a film that grows is crowded and rough. Energies are electronic, with no zero-point energy unless they say so. The slab is Rh80, with its lowest 48 atoms held, in a cell of 1.16 nm² by 25 Å, with a dipole correction. Its k-mesh is 2×2 shifted for structures and 3×3 for energies, which are extrapolated from a Gaussian smearing of 0.2 eV. Each energy had a search for lower electronic states. rev-vdW-DF2's also tested for a magnet, and the other methods have spin only where it found one. Wavenumbers are with the slab held still, so by the reduced mass the stretch of a bond to one of its atoms is too low, by up to about half where that atom is much the lighter. Reactants and products are each at their lowest found, and apart, from runs that aren't among those timed here. Atoms count as bonded within 1.22 times the sum of their covalent radii plus 0.1 Å, and hollows of different stacking aren't told apart.", "search": "The learned potential PET-MAD began 18 scans and 40 guesses with the bonds half made, and refined the lowest, which it also tried at 24 other places. Another learned potential climbed from 32 copies of the lowest tops. DFT tried 2 of the lowest paths, and a lower one may exist. Moves between sites and conformers are taken to be faster than the step. One calculator jumped between all these structures, which is the likely cause of any warning on its trajectory's energy.", "known_errors": ["Against 15 barriers of small molecules on Ru, Rh, Ir and NiAl, derived from measurements (three are those of functionals that match molecular beams, one of them RPBE), the mean absolute error was 0.41 eV (46% of the mean size) in rev-vdW-DF2, 0.50 (55%) in r²SCAN+rVV10, 0.35 (39%) in optB88-vdW and 0.16 (18%) in RPBE. On average rev-vdW-DF2 put the 7 from the gas 0.56 eV (77%) too low, the 5 splittings on the surface 0.29 eV (31%) too low and the 3 recombinations 0.28 eV (22%) too high. In rev-vdW-DF2, 29 differences between them of over 0.2 eV (0.87 on average) were 58% off, and 86% had the right sign. So rev-vdW-DF2 missed our pass mark (0.2 eV and 25%, with differences under 50% off and 85% right in sign). RPBE met it. Trends between faces are barely tested. No measured case had a halogen, a precursor or a large ligand, or was on Mo or a silicide.", "A random 162 steps were searched again on PET-MAD alone, about three times as hard and from another seed. In rev-vdW-DF2 its top was over 0.1 eV lower (about 14% of a typical barrier) in 24, and that much higher in 11. Only 10 of the lower ones were converged saddles that lead to the products, and those were at most 0.5 eV lower.", "As a test of the program alone, VASP made r²SCAN+rVV10 single points on the same structures for 1099 steps of smaller fragments without spin. Its barriers differed from our DFT code's by a mean 0.004 eV (0.6% of their mean size), and by at most 0.03."], "outcome": "The top is a saddle that was converged on DFT's forces, with a negative curvature along its mode. DFT relaxations from its two sides gave the structures before and after it. Those could stop at 0.05 eV/Å, so either may be a shelf and no true minimum.", "top_above_the_reactants_eV": {"rev-vdW-DF2": 0.76, "r²SCAN+rVV10": 0.79, "optB88-vdW": 0.8, "RPBE": 0.75, "range": "0.05 eV, 6% of their mean size (0.04 eV without RPBE)"}, "reaction_energy_eV": {"rev-vdW-DF2": -0.2, "r²SCAN+rVV10": -0.27, "optB88-vdW": -0.15, "RPBE": -0.21, "range": "0.12 eV, 58% of their mean size (0.12 eV without RPBE)", "signs": "agree"}, "rates": {"about": "By transition-state theory, at kT/h over the highest in free energy of the top and the two sides, with no tunnelling, diffusion or count of equivalent paths. Where two fragments meet, a constant is per site, and is to be multiplied by both coverages. The adsorbate's atoms vibrate harmonically on a rigid slab, with imaginary modes and those under 50 cm⁻¹ raised to that, which understates the entropy of what is loosely bound.", "°C": [200, 300, 400], "forward": {"rev-vdW-DF2_zero_point_change_to_the_top_eV": -0.19, "rev-vdW-DF2_prefactor_over_the_top_at_300_°C_per_s": "1.6e+13", "log10_rate_constant_per_s": {"rev-vdW-DF2": [7.1, 8.3, 9.1], "r²SCAN+rVV10": [6.7, 7.9, 8.8], "optB88-vdW": [6.7, 7.9, 8.8], "RPBE": [7.2, 8.4, 9.2], "range": [0.5, 0.5, 0.4], "range_without_RPBE": [0.4, 0.4, 0.3]}}, "backward": {"rev-vdW-DF2_zero_point_change_to_the_top_eV": -0.03, "rev-vdW-DF2_prefactor_over_the_top_at_300_°C_per_s": "4.1e+12", "log10_rate_constant_per_s": {"rev-vdW-DF2": [2.7, 4.5, 5.7], "r²SCAN+rVV10": [1.6, 3.6, 4.9], "optB88-vdW": [2.8, 4.5, 5.8], "RPBE": [2.7, 4.5, 5.7], "range": [1.2, 0.9, 0.9], "range_without_RPBE": [1.2, 0.9, 0.9]}}}, "in_rev-vdW-DF2": {"apart": {"cyclo[C(CH2O)CHCHCHCH]*": "O to 2 Rh; C to 2 Rh; C to 1 Rh (×4)", "H*": "H to 2 Rh", "cyclo[C(CHO)CHCHCHCH]*": "O to 1 Rh; C to 1 Rh (×6)"}, "along_the_path": {"before": {"eV_against_the_top_on_the_structures_mesh": -0.26, "parting_C2–H3_Å": 1.14, "bonded": "O to 1 Rh; C to 2 Rh; C to 1 Rh (×4)"}, "top": {"eV_against_the_top_on_the_structures_mesh": 0.0, "parting_C2–H3_Å": 1.64, "bonded": "O to 1 Rh; H to 1 Rh; C to 2 Rh; C to 1 Rh (×4)"}, "after": {"eV_against_the_top_on_the_structures_mesh": -0.75, "parting_C2–H3_Å": 2.82, "bonded": "O to 1 Rh; C to 1 Rh (×6); H to 2 Rh"}}, "at_the_top": {"bonds_to_the_slab_Å": {"O1–Rh(s)": [2.08], "H3–Rh(s)": [1.65], "C5–Rh(s)": [2.33, 2.52], "C6–Rh(s)": [2.1], "C8–Rh(s)": [2.16], "C10–Rh(s)": [2.16], "C12–Rh(s)": [2.15]}, "own_bonds_Å": {"O1–C2": 1.29, "C2–C5": 1.48, "C5–C6": 1.47, "C6–C8": 1.48, "C8–C10": 1.48, "C5–C12": 1.45, "C10–C12": 1.47}, "bader_charge_e": -0.51, "bader_charges_e": {"O1": -1.05, "C2": 0.76, "C5": -0.1, "C6": -0.09, "C8": -0.09, "C10": -0.09, "C12": -0.09}, "work_function_eV": {"clean": 5.37, "with_it": 4.6}, "d_band_centre_of_the_bonded_atoms_when_clean_eV": -1.7, "largest_move_of_a_slab_atom_Å": 0.11, "wavenumbers_cm-1": "706i 89 111 121 224 272 326 369 397 439 454 554 578 587 685 736 745 760 806 853 866 903 916 947 1007 1108 1152 1236 1244 1254 1274 1326 1358 1664 2883 3013 3029 3048 3066", "structure_Å": "O1 0.00 0.00 2.13; C2 -1.06 0.70 2.37; H3 -2.35 0.02 1.64; H4 -1.62 0.42 3.29; C5 -1.10 2.14 2.01; C6 0.12 2.95 2.00; H7 1.03 2.61 2.51; C8 -0.28 4.37 2.02; H9 0.30 5.10 2.61; C10 -1.76 4.42 2.06; H11 -2.27 5.20 2.63; C12 -2.25 3.03 2.09; H13 -3.20 2.76 2.56; Rh(s) 0.36 -0.38 0.11; Rh(s) -2.37 -0.37 0.04; Rh(s) -2.37 2.33 0.07; Rh(s) 0.40 2.36 0.00; Rh(s) 0.34 5.01 0.06; Rh(s) -2.33 5.01 0.06"}}, "run_times": ["a search for a fragment's poses with the learned potential PET-MAD (93 atoms): 1,229 s on 16 vCPUs (Intel Xeon).", "a search for a step's saddles with the learned potential PET-MAD (93 atoms): 1,548 s on 16 vCPUs (Intel Xeon).", "rev-vdW-DF2 search for a saddle and its ends in our DFT code, with the learned potential PET-MAD choosing the steps (93 atoms): 1,121 s on 16 vCPUs (Intel Xeon).", "rev-vdW-DF2 relaxation of a slab in our DFT code (80 atoms): 67 s on 16 vCPUs (Intel Xeon).", "rev-vdW-DF2 single point on a slab in our DFT code, with a search for lower electronic states, 3 runs (80 to 93 atoms): 36 to 562 s each on 16 vCPUs (AMD EPYC, Intel Xeon).", "r²SCAN+rVV10 single point on a slab in our DFT code, with a search for lower electronic states, 2 runs (80 to 93 atoms): 157 to 176 s each on 16 vCPUs (AMD EPYC).", "optB88-vdW single point on a slab in our DFT code, with a search for lower electronic states, 2 runs (80 to 93 atoms): 119 to 129 s each on 16 vCPUs (Intel Xeon).", "RPBE single point on a slab in our DFT code, with a search for lower electronic states, 2 runs (80 to 93 atoms): 63 to 153 s each on 16 vCPUs (AMD EPYC, Intel Xeon).", "searches for saddles and their ends with a learned potential, and not DFT (93 atoms): 24 s on one shared H100.", "rev-vdW-DF2 force constants of an adsorbate by finite differences in our DFT code, 3 runs (93 atoms): 497 to 1,724 s each on 16 vCPUs (AMD EPYC, Intel Xeon)."]}